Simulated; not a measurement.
{"formula": "LaIn3", "space_group": "Pm-3m", "property": "relaxed structure and ground state", "method": {"name": "rev-vdW-DF2", "program": "VASP 6.6.1", "in_general": "The crystal is relaxed with density functional theory in VASP, a plane-wave PAW code, using rev-vdW-DF2, a nonlocal van der Waals functional, with spin. DFT starts from a learned potential's guess (PET-MAD or PET-OMat) where that lies near the starting structure, and from the starting structure too where the guess goes far. A few collinear magnetic orders are tried wherever a moment survives, and the relaxation keeps the starting symmetry unless such an order lowers it. All this is at 0 K, for perfectly ordered crystals, without zero-point energy, spin–orbit coupling or a Hubbard U. VASP gives the energies, forces and stresses, and our own optimiser moves the atoms and the cell, with the stress corrected for the finite cutoff."}, "values": {"volume_Å3_per_atom": 26.89, "density_g_per_cm3": 7.46, "formation_energy_eV_per_atom": -0.505, "band_gap_eV": 0.0, "magnetic_order": "none"}, "structure": {"cell": {"a": 4.756}, "sites": [["La", "1a", 0, 0, 0], ["In", "3c", 0, 0.5, 0.5]], "relaxed_in": "rev-vdW-DF2", "starting_structure": "a calculated one from the Materials Project", "before_relaxation": {"space_group": "Pm-3m", "cell": {"a": 4.774}, "sites": [["La", "1a", 0, 0, 0], ["In", "3c", 0, 0.5, 0.5]]}}, "notes_on_the_results": {"notes": ["Relaxed LaIn₃: space group Pm-3m, 4 atoms in the primitive cell, 26.89 Å³ per atom, 7.46 g/cm³", "Neighbours: La has 12 In at 3.36 Å [cuboctahedron]. In has 4 La at 3.36 Å and 8 In at 3.36 Å [cuboctahedron].", "Formation energy: −0.505 eV per atom, from double hcp La (space group P6_3/mmc) and tetragonal In (space group I4/mmm).", "Magnetism: no moments survive from a start with parallel spins.", "Band gap (rev-vdW-DF2): none, so it is a metal. The density of states at the Fermi level, averaged over about 0.1 eV, is 0.54 per eV per atom."]}, "run_times": {"this_calculation": ["VASP, rev-vdW-DF2 single point (4 atoms, 54 k-points, spin-polarised, light settings): 24 s on 16 vCPUs (AMD EPYC).", "The learned potential PET-OMat, finite-difference Hessian to precondition DFT's relaxation, 2 runs (4 atoms): 6 to 7 s each on 4 vCPUs (Intel Xeon).", "VASP, rev-vdW-DF2 relaxation, 2 runs (4 atoms, 3 steps): 58 s (256 k-points) and 2.4 min (11×11×11 k-mesh) on 16 vCPUs (AMD EPYC).", "VASP, rev-vdW-DF2 single point with band energies (4 atoms, 500 k-points, bands at 72 k-points): 63 s on 16 vCPUs (AMD EPYC).", "Together these used 78 vCPU-minutes."]}}